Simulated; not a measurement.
{"step": "H in the O vacancy → the vacancy + H on a nearby anion, in a cell of charge +1", "site": "a vacancy of O", "place": "1.3 Å into the amorphous HfO₂ from interface 2, amorphous HfO₂ over amorphous SiO₂", "stack": "amorphous HfO₂ on amorphous SiO₂", "series": ["the reactions of one O vacancy (at O115, a vacancy of O) in a stack of amorphous HfO₂ on amorphous SiO₂, by the reagent", "the step H in the O vacancy → the vacancy + H on a nearby anion, in a cell of charge +1, at the O vacancy of amorphous HfO₂ in a stack of amorphous HfO₂ on amorphous SiO₂, by its depth at interface 2, amorphous HfO₂ over amorphous SiO₂", "H in the O vacancy → the vacancy + H on a nearby anion, in a cell of charge +1, at the vacancy that O115 leaves in a stack of amorphous HfO₂ on amorphous SiO₂, and in stacks of the same bonding, by the share of Zr among Hf and Zr"], "model": "The clean cell has 225 atoms and is 11.0 × 11.0 Å in the plane. It repeats 12 Å of amorphous HfO₂ and 12 Å of amorphous SiO₂, with no vacuum. The periodic stack has 12 Å of amorphous HfO₂ and 12 Å of amorphous SiO₂, with two abrupt interfaces and no hydrogen. Both glasses were melted and quenched together, with walls to keep their cations from mixing, on the learned potential NEP89, and then annealed on the learned potential PET-MAD, while a restraint kept the layers from polarising along the normal. This one was chosen from 12 that r²SCAN relaxed, by their energies, gaps, built-in fields and odd coordinations. r²SCAN aged it by keeping whichever of 441 local disturbances lowered it, and relaxed its atoms and its period at a fixed area. It is one model of many possible local structures.", "method": "Plane-wave PAW DFT in our DFT code, with waves that fade out about a cutoff of 510 eV and end at 561, the one k-point (¼, ¼, ¼) and 0.01 eV of Gaussian smearing. A model of springs sketched routes for this step, with its possible partners and the sides from which they meet. A learned potential followed those, and proposed 4 routes. The meta-GGA r²SCAN took a single point at each one's top, and relaxed the ends of the lowest 3, with all atoms free in a fixed lattice. It ran a climbing-image nudged elastic band of five inner images on 2 of them, and the one with about the lowest top is given, with a preference for the named bonds and for low ends. The screened hybrid HSE06 then relaxed that route's ends and band again. The values in the double range-separated hybrid HISS are single points on HSE06's structures. A charge's periodic images are removed by this study's own solution of Komsa and Pasquarello's model for layered dielectrics. A band edge is the bulk's in the same functional, lined up by the potential in its layer. Every functional's start, top and end were solved with a search for lower electronic states. This is one step at one site of one model, and another mechanism can be lower. The energies have no vibrations, tunnelling or temperature.", "known_errors": "Against 10 measured activation energies of H₂'s reaction with dangling bonds and of the H's loss, with zero-point terms, HSE06 was 0.35 eV off on average (16% of their size). That missed our marks, but beat predicting no change between like cases. The others' mean misses were: HISS 0.36 eV (17%), r²SCAN 0.39 eV (18%). At the Si and Ge of a channel, its barriers counted from H₂ in the gas were on average 0.33 eV too low (21%), and its energies to free an H atom 0.48 eV too high (18%). Some of the measured barriers count from H₂ dissolved in the oxide, which could move that first error by 0.1 eV (6%) either way. Those are all in Si, SiGe, SiC or SiO₂, and no other material's, passivant's or step's energy was checked. In 162 cases drawn at random, a wider search from another seed found a top over 0.1 eV lower in r²SCAN for 11, by up to 1.05 eV (65% of its barrier). In 124 cases, VASP's r²SCAN barrier on the same structures differed by 0.01 eV on average (0.9%).", "conventions": "The reaction energy is the end's less the start's. Each is this route's own local minimum, with the reactants or the products side by side, and their lowest form can lie well under it. Atoms keep their numbers in the clean stack, but for added ones and the site's own H, which follow those, and z runs across the layers. Each near atom is given in one periodic image, so a bond may cross the cell's edge. An IAO charge is an atom's charge in our DFT code's intrinsic atomic orbitals. This thin cell's gap is wider than the bulk's, so it can hold a carrier on atoms that it would leave in a thick layer.", "bonds_in_HSE06": {"broken": ["Hf21–H226", "Hf28–H226", "Hf31–H226"], "formed": ["O216–H226"]}, "barrier_eV": {"HSE06": 2.88, "HISS": 3.11, "r²SCAN": 2.94}, "reverse_barrier_eV": {"HSE06": 0.25, "HISS": 0.3, "r²SCAN": 0.19}, "reaction_energy_eV": {"HSE06": 2.63, "HISS": 2.81, "r²SCAN": 2.75}, "agreement_of_the_functionals": {"spread_of_the_barrier": "0.23 eV, or 8% of HSE06's barrier", "all_give_the_reaction_energy_one_sign": true}, "paths": {"HSE06": {"distance_along_it_angstrom": [0.0, 0.55, 1.27, 1.94, 2.34, 2.84, 3.29], "uncorrected_energy_eV": [0.0, 0.13, 1.22, 2.87, 2.76, 2.62, 2.6], "lengths_angstrom": {"Hf21–H226": [2.01, 1.97, 1.96, 2.27, 2.46, 2.61, 2.62], "Hf28–H226": [2.08, 2.05, 2.01, 2.09, 2.26, 2.48, 2.48], "Hf31–H226": [2.09, 2.28, 3.0, 3.49, 3.79, 4.14, 4.22], "O216–H226": [2.56, 2.47, 1.88, 1.13, 1.0, 0.99, 0.99]}}, "r²SCAN": {"distance_along_it_angstrom": [0.0, 0.52, 1.02, 1.57, 2.08, 2.63, 3.2], "uncorrected_energy_eV": [0.0, 0.1, 0.59, 1.91, 2.92, 2.78, 2.72], "lengths_angstrom": {"Hf21–H226": [2.01, 1.97, 1.92, 2.02, 2.31, 2.56, 2.65], "Hf28–H226": [2.08, 2.05, 2.0, 2.02, 2.12, 2.39, 2.49], "Hf31–H226": [2.09, 2.25, 2.75, 3.24, 3.61, 4.01, 4.24], "O216–H226": [2.57, 2.51, 2.19, 1.65, 1.1, 0.99, 1.0]}}}, "hydrogen's_vibrations_in_r²SCAN": {"moving_atoms_with_all_others_held": ["H226"], "harmonic_modes_per_cm": {"start": [791, 1265, 1589], "top": ["220i", 1457, 1690], "end": [910, 1234, 2978]}, "zero_point_energy_to_add_eV": {"barrier": {"H": -0.031, "D": -0.022}, "reverse_barrier": {"H": -0.122, "D": -0.087}, "reaction_energy": {"H": 0.092, "D": 0.065}}}, "rates": {"about": "Estimates as (kT/h) exp(−barrier/kT), with any zero-point term above, and with no entropy or tunnelling. They are for atoms that already lie as at that end, so the supply of a reactant isn't in them. A barrier under 0.15 eV has none, nor has a path with no top between its ends, or an end that is held or that lies over a dip. The isotope ratio is from the harmonic partition functions of the modes above. An error of 0.1 eV is a factor of 18 at 125 °C, and of 6 at 400 °C.", "forward at 125 °C": {"log10_per_second": {"HSE06": -23.1, "HISS": -26.1, "r²SCAN": -23.9}, "spread_in_decades": 3.0, "rate_over_that_with_D_for_every_moving_H": 1.4}, "forward at 400 °C": {"log10_per_second": {"HSE06": -8.2, "HISS": -9.9, "r²SCAN": -8.6}, "spread_in_decades": 1.7, "rate_over_that_with_D_for_every_moving_H": 1.4}, "reverse at 125 °C": {"log10_per_second": {"HISS": 10.7}, "rate_over_that_with_D_for_every_moving_H": 3.0}, "reverse at 400 °C": {"log10_per_second": {"HISS": 11.8}, "rate_over_that_with_D_for_every_moving_H": 2.1}}, "electrons_in_HSE06": {"gap of amorphous HfO₂, eV": 5.55, "start": {"iao_charges": {"H226": -0.3, "Hf28": 1.54, "Hf21": 1.57, "Hf31": 1.53, "O216": -0.91}, "localised orbitals over the valence edge of amorphous HfO₂": [{"eV": -0.5, "spin": "both", "filling": 1.0, "largest_shares": {"H226": 0.11, "O216": 0.1, "O89": 0.05, "O183": 0.03}}, {"eV": 5.68, "spin": "both", "filling": 0.0, "largest_shares": {"Hf21": 0.15, "Hf31": 0.1, "H226": 0.05, "Hf32": 0.05}}]}, "top": {"iao_charges": {"H226": 0.18, "Hf28": 1.38, "Hf21": 1.38, "Hf31": 1.41, "O216": -0.82}, "localised orbitals over the valence edge of amorphous HfO₂": [{"eV": 2.6, "spin": "both", "filling": 1.0, "largest_shares": {"H226": 0.27, "Hf21": 0.13, "Hf31": 0.12, "O216": 0.09}}, {"eV": 5.43, "spin": "both", "filling": 0.0, "largest_shares": {"Hf21": 0.22, "Hf31": 0.07, "H226": 0.07, "Hf22": 0.04}}]}, "end": {"iao_charges": {"H226": 0.35, "Hf28": 1.35, "Hf21": 1.35, "Hf31": 1.34, "O216": -0.78}, "localised orbitals over the valence edge of amorphous HfO₂": [{"eV": 2.73, "spin": "both", "filling": 1.0, "largest_shares": {"Hf21": 0.21, "Hf31": 0.19, "Hf28": 0.18, "O89": 0.05}}, {"eV": 5.57, "spin": "both", "filling": 0.0, "largest_shares": {"Hf21": 0.28, "Hf31": 0.07, "Hf32": 0.06, "Hf28": 0.05}}]}}, "ends_in_HSE06": {"start": [{"atom": "H226", "bonds_angstrom": {"Hf21": 2.013, "Hf28": 2.085, "Hf31": 2.087}, "bond_angles_degrees": [102.7, 120.3, 135.1]}, {"atom": "Hf28", "bonds_angstrom": {"O75": 1.998, "O183": 2.04, "H226": 2.085, "O92": 2.101, "O216": 2.103, "O89": 2.18, "O212": 2.35}}, {"atom": "Hf21", "bonds_angstrom": {"O170": 1.976, "H226": 2.013, "O187": 2.088, "O85": 2.119, "O102": 2.136, "O208": 2.249, "O62": 2.291}}, {"atom": "Hf31", "bonds_angstrom": {"O105": 2.008, "H226": 2.087, "O187": 2.135, "O103": 2.163, "O223": 2.186, "O89": 2.206, "O85": 2.333, "O203": 2.434}}, {"atom": "O216", "bonds_angstrom": {"Si150": 1.586, "Hf28": 2.103}, "bond_angles_degrees": [131.6]}], "end": [{"atom": "H226", "bonds_angstrom": {"O216": 0.993}}, {"atom": "Hf28", "bonds_angstrom": {"O75": 2.0, "O183": 2.026, "O89": 2.084, "O92": 2.097, "O216": 2.247, "O212": 2.737}}, {"atom": "Hf21", "bonds_angstrom": {"O85": 2.021, "O187": 2.044, "O170": 2.057, "O62": 2.333, "O208": 2.346, "O102": 2.359}}, {"atom": "Hf31", "bonds_angstrom": {"O105": 2.043, "O187": 2.135, "O103": 2.173, "O223": 2.18, "O89": 2.183, "O85": 2.45, "O203": 2.48}}, {"atom": "O216", "bonds_angstrom": {"H226": 0.993, "Si150": 1.667, "Hf28": 2.247}, "bond_angles_degrees": [91.8, 103.6, 129.5]}]}, "near_atoms_in_HSE06_angstrom": {"start": {"H226": [0.12, 1.5, 0.32], "O216": [-0.7, -0.81, -0.43], "Hf28": [-1.83, 0.76, 0.4], "Si150": [0.04, -0.94, -1.82], "O102": [1.87, -0.36, 0.87], "Hf21": [1.77, 1.04, -0.74], "O92": [-1.37, -0.54, 1.99], "O208": [1.63, -1.07, -1.51], "O62": [0.23, 0.67, -2.4], "O75": [-1.98, 1.5, -1.44], "Hf22": [0.06, -2.05, 2.24], "O89": [-1.44, 2.59, 1.53], "O187": [2.32, 2.2, 0.9], "Hf15": [2.14, 0.78, 2.54], "Si132": [-1.07, 1.72, -2.74], "Hf16": [2.76, -2.09, -0.09], "Hf31": [0.56, 3.39, 1.07], "O96": [-0.57, -2.1, -2.72], "O85": [1.35, 3.08, -1.11], "O212": [-3.5, -0.89, 0.39], "O103": [0.84, 2.26, 2.89], "O112": [1.88, -2.95, 1.48], "O183": [-3.65, 1.52, 0.94], "Hf13": [-3.24, -1.4, 2.41], "O223": [-0.44, 4.63, -0.43]}, "top, those over 0.1 Å from the start": {"H226": [0.0, 0.0, 0.0], "O216": [-0.6, -0.84, -0.46], "Si150": [0.13, -0.93, -1.93], "Hf21": [1.81, 1.13, -0.78], "Hf31": [0.47, 3.29, 1.05]}, "end, those over 0.1 Å from the start": {"H226": [0.17, -0.71, 0.09], "O216": [-0.6, -0.79, -0.53], "Hf28": [-1.65, 0.94, 0.45], "Si150": [0.1, -0.89, -2.03], "O102": [1.65, -0.48, 0.83], "Hf21": [1.73, 1.19, -0.83], "O92": [-1.27, -0.57, 1.86], "O208": [1.64, -1.02, -1.63], "O62": [0.2, 0.71, -2.52], "Hf22": [0.15, -2.1, 2.28], "O89": [-1.37, 2.65, 1.61], "O96": [-0.64, -2.04, -2.79], "O85": [1.42, 3.14, -1.25], "O212": [-3.58, -1.0, 0.42], "O103": [0.95, 2.3, 2.9], "O183": [-3.53, 1.47, 0.99]}}, "other_routes_in_r²SCAN": ["Its top lies 0.03 eV over the given one's."], "run_times": ["r²SCAN relaxation in our DFT code (225 atoms): 109 s on 16 vCPUs (AMD EPYC).", "r²SCAN single point with a search for lower states in our DFT code, 4 runs (225 atoms): 203 to 735 s each on 16 vCPUs (AMD EPYC, Intel Xeon 6975P-C).", "sketches of the reaction's routes from a model of springs: 5 s on 2 vCPUs (AMD EPYC).", "searches for saddles and their ends with a learned potential, and not DFT (225 atoms): 21 s on one shared H100.", "r²SCAN single point in our DFT code, 4 runs (225 atoms): 82 to 120 s each on 16 vCPUs (AMD EPYC 9755, Intel Xeon 6975P-C).", "r²SCAN relaxation of a reaction's end in our DFT code, 6 runs (225 atoms): 88 to 266 s each on 16 vCPUs (AMD EPYC, AMD EPYC 9755, Intel Xeon, Intel Xeon 6975P-C).", "r²SCAN elastic band in our DFT code, 2 runs (225 atoms): 1,237 to 1,582 s each on 16 vCPUs (AMD EPYC, Intel Xeon).", "HSE06 relaxation in our DFT code (225 atoms): 633 s on 16 vCPUs (AMD EPYC).", "HSE06 single point with a search for lower states in our DFT code (225 atoms): 48 s on one H200.", "HSE06 relaxation of a reaction's end in our DFT code, 2 runs (225 atoms): 614 to 1,478 s each on 16 vCPUs (AMD EPYC, Intel Xeon).", "HSE06 elastic band in our DFT code (225 atoms): 2,979 s on 32 vCPUs (AMD EPYC).", "HSE06 single point with a search for lower states in our DFT code, 3 runs (225 atoms): 1,020 to 2,079 s each on 32 vCPUs (AMD EPYC, Intel Xeon).", "HISS single point with a search for lower states in our DFT code, 3 runs (225 atoms): 1,411 to 2,470 s each on 32 vCPUs (AMD EPYC, Intel Xeon).", "HISS single point with a search for lower states in our DFT code (225 atoms): 75 s on one H200.", "r²SCAN displacements of hydrogen in our DFT code, 3 runs (225 atoms): 250 to 318 s each on 16 vCPUs (AMD EPYC, Intel Xeon)."]}